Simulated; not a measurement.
{"step": "AlH3(N(CH3)3)* → AlH2(N(CH3)3)* + H*", "covered_by": "I*, 6 in the cell, or 5.2 a nm²", "face": "Al₃Sc(111)", "about": "Part of a network of reactions for the thermal atomic layer deposition of Al3Sc on itself. The slab was cut from the crystal at rev-vdW-DF2's lattice (a = 4.094 Å), and is 7.3 Å thick, with its lowest 50% of atoms held and Al and Sc outermost. In rev-vdW-DF2 it had the lowest surface energy of 9 endings of 5 low-index faces that aren't polar, each in its smallest cell, at chemical potentials midway between those of the film's equilibria with its two neighbouring solids. In rev-vdW-DF2's tests of this slab with Cl, CO and an adatom, a finer k-mesh than the energies' moved an energy of adsorption by up to 0.03 eV (2.3%), a wider cell (where the site was the same) by 0.04 eV (2.8%), and more held layers by 0.11 eV (7.6%), where the percentages are of those energies' mean size.", "method": "Plane-wave PAW DFT in our DFT code. rev-vdW-DF2 made the structures and vibrations, from starts that learned potentials proposed, and r²SCAN+rVV10, optB88-vdW and RPBE are single points on those structures. optB88-vdW is close kin to rev-vdW-DF2, so their agreement shows little. RPBE has no dispersion, so it binds large fragments too weakly, to the slab and to each other. A star marks what is adsorbed. Energies are electronic, with no zero-point energy unless they say so. PET-MAD ran with D3 dispersion. The slab is Al48Sc16, with its lowest 32 atoms held, in a cell of 1.16 nm² by 27.5 Å, with a dipole correction. Its k-mesh is 2×2 shifted for structures and 3×3 shifted for energies, which are extrapolated from a Gaussian smearing of 0.2 eV. Each energy had a search for lower electronic states. rev-vdW-DF2's also tested for a magnet, and the other methods have spin only where it found one. In a bond or a structure the slab's atoms are marked (s) and the layer's (l), and z is from the slab's highest atom under the layer alone. Atoms count as bonded within 1.22 times the sum of their covalent radii plus 0.1 Å, and hollows of different stacking aren't told apart. Wavenumbers are with the slab held still, so by the reduced mass the stretch of a bond to one of its atoms is too low, by up to about half where that atom is much the lighter. The layer is held still too, so the stretch of a heavy atom's bond to one of its light atoms can be several times too low. The layer's copies are spectators, and whatever the equation names is added to them. Every structure has that same count, which stay whole on the slab but are arranged anew, and its energy is taken against the layer alone, as its own search arranged it, which needn't be the lowest way. What is added can squeeze the spectators into the rest of a small cell, which can cost more than on a wide face at this coverage. Only a metal atom that is added, bare or in a complex, may bond to spectators, and not if one of its ligands is their like. Any other bond to one counts as another species, and so as another step. Whether such a layer would form, or last at a process's temperature, isn't tested here. Each reactant and product is at its lowest found, in a cell of its own with the whole layer. But AlH3(N(CH3)3)* was sought by landing the free molecule, so a lower form may lie behind a barrier. A path may pass through such a form, and the values still count from the given one.", "the_layer_alone_in_rev-vdW-DF2": {"copies_by_their_bonds": {"I to 2 Al and 1 Sc": 4, "I to 1 Al and 1 Sc": 2}}, "search": "The learned potential PET-MAD began 18 scans and 40 guesses with the bonds half made, tried tops in 64 further arrangements of the spectators, and refined the lowest. DFT tried 4 of its lowest paths, and a lower one may exist. Moves between sites, of the spectators too, are taken to be faster than the step.", "known_errors": ["Against 15 barriers of small molecules on Ru, Rh, Ir and NiAl, derived from measurements (three are those of functionals that match molecular beams, one of them RPBE), the mean absolute error was 0.41 eV (46% of the mean size) in rev-vdW-DF2, 0.50 (55%) in r²SCAN+rVV10, 0.35 (39%) in optB88-vdW and 0.16 (18%) in RPBE. On average rev-vdW-DF2 put the 7 from the gas 0.56 eV (77%) too low, the 5 splittings on the surface 0.29 eV (31%) too low and the 3 recombinations 0.28 eV (22%) too high. In rev-vdW-DF2, 29 differences between them of over 0.2 eV (0.87 on average) were 58% off, and 86% had the right sign. So rev-vdW-DF2 missed our pass mark (0.2 eV and 25%, with differences under 50% off and 85% right in sign). RPBE met it. Trends between faces are barely tested. No measured case had a halogen, a precursor or a large ligand, or was on Mo or a silicide.", "In all 26 whole reactions that were checked against tabulated enthalpies (of metal halides, carbonyls and RuO₄), all four methods put the way from the gaseous precursor to the film too far uphill, by a mean 1.6 to 1.9 eV a molecule (47% to 57% of the mean size). Their spread doesn't show this error, and how it's shared among the steps is unknown.", "That check is of clean faces. Among spectators only two values were checked, water's binding among O on Ru and CO's barrier to burning among O on Rh (with 0.44 of a layer, against the measured 0.5), and the mean absolute error was 0.18 eV (20% of the mean size) in rev-vdW-DF2, 0.33 (37%) in r²SCAN+rVV10, 0.18 (21%) in optB88-vdW and 0.27 (30%) in RPBE. These are too few for a pass.", "A lower arrangement may exist. A fragment that is no step's reactant has seldom had such a start.", "Of 161 random states and tops on covered faces, a search twice as long from another seed found one lower by over 0.1 eV for 29 (18%), by 1.12 eV at most, and only a higher one for 25. It found one for 1 of the 2 that had none.", "In 14 random cases with no spin in the narrower cells, VASP's r²SCAN+rVV10 gave the saddles' heights over their two ends within 0.008 eV of this program's on average (1.0% of their mean size), and 0.04 eV at worst."], "outcome": "The top is a saddle that was converged on DFT's forces, with a negative curvature along its mode. DFT relaxations from its two sides gave the structures before and after it. Those could stop at 0.05 eV/Å, so either may be a shelf and no true minimum.", "top_above_the_reactants_eV": {"covered": {"rev-vdW-DF2": 0.21, "r²SCAN+rVV10": 0.15, "optB88-vdW": 0.16, "RPBE": 0.11, "range": "0.10 eV, 63% of their mean size (0.06 eV without RPBE)"}}, "top_above_the_free_molecule_eV": {"covered": {"rev-vdW-DF2": -0.97, "r²SCAN+rVV10": -1.11, "optB88-vdW": -1.04, "RPBE": 0.28, "range": "1.39 eV, 164% of their mean size (0.14 eV without RPBE)", "signs": "differ, but only by RPBE's"}}, "entrance": "PET-MAD pressed the molecule through the layer onto the slab and lifted it off in several ways, and DFT relaxed only the highest point of the lowest one or two, with the height of its centre held and springs that keep its bonds from stretching far, which can raise it. A point whose layer then moved by over 0.8 Å is passed over, so the easiest way in may be lower. It lay 4.1 Å from the slab, and at -0.30 eV against the free molecule in rev-vdW-DF2. So no clear barrier over the gas was seen, but the potential may hide one further in. The layer moved by up to 0.3 Å in that relaxation, so a point further in may lie higher.", "rates": {"about": "By transition-state theory, at kT/h over the highest in free energy of the top and the two sides, with no tunnelling, diffusion or count of equivalent paths. Where two fragments meet, a constant is per site, and is to be multiplied by both coverages. The adsorbate's atoms vibrate harmonically on a rigid slab, with imaginary modes and those under 50 cm⁻¹ raised to that, which understates the entropy of what is loosely bound. They leave out the layer's own vibrations and the entropy of its arrangements. The products apart have no energy here, so no rise to them is counted.", "°C": [200, 300, 400], "forward": {"rev-vdW-DF2_zero_point_change_to_the_top_eV": -0.02, "rev-vdW-DF2_prefactor_over_the_top_at_300_°C_per_s": "1.7e+12", "log10_rate_constant_per_s": {"rev-vdW-DF2": [10.2, 10.6, 10.8], "r²SCAN+rVV10": [10.8, 11.1, 11.2], "optB88-vdW": [10.8, 11.0, 11.2], "RPBE": [11.2, 11.4, 11.5], "range": [1.0, 0.8, 0.7], "range_without_RPBE": [0.6, 0.5, 0.4]}}, "from_the_gas": {"about": "Of an ideal gas that is trapped at every collision, and then either leaves or takes this step, on 15 sites a nm². It assumes a free way to where the path begins, which may be a ready hole in the layer, so the real chance may be orders of magnitude lower.", "collisions_per_site_and_s_at_10_Pa": [8600.0, 7800.0, 7200.0], "log10_chance_per_collision_if_the_way_in_is_free": {"rev-vdW-DF2": [0.0, 0.0, 0.0], "r²SCAN+rVV10": [0.0, 0.0, 0.0], "optB88-vdW": [0.0, 0.0, 0.0], "RPBE": [-8.3, -7.7, -7.2], "range": [8.3, 7.7, 7.2], "range_without_RPBE": [0.0, 0.0, 0.0]}}}, "in_rev-vdW-DF2": {"apart": {"AlH3(N(CH3)3)*": "Al to 1 Al and 1 Sc; H to 1 Sc (×2)", "H*": "H to 2 Al and 1 Sc"}, "along_the_path": {"before": {"eV_against_the_top_on_the_structures_mesh": -0.05, "parting_Al1–H16_Å": 1.78, "bonded": "Al to 3 Al; H to 1 Al (×3); Al to a spectator's I"}, "top": {"eV_against_the_top_on_the_structures_mesh": 0.0, "parting_Al1–H16_Å": 2.05, "bonded": "Al to 2 Al; H to 1 Al (×3); Al to a spectator's I"}, "after": {"eV_against_the_top_on_the_structures_mesh": -0.34, "parting_Al1–H16_Å": 3.14, "bonded": "Al to 2 Al and 1 Sc; H to 1 Al (×2); H to 1 Al and 1 Sc; Al to a spectator's I"}}, "at_the_top": {"bonds_to_the_slab_Å": {"Al1–Al(s)": [2.81, 2.88], "H15–Al(s)": [1.88], "H16–Al(s)": [1.74], "H17–Al(s)": [1.87]}, "own_bonds_Å": {"Al1–N6": 2.04, "C2–N6": 1.49, "N6–C7": 1.49, "N6–C11": 1.49, "Al1–H15": 1.64, "Al1–H17": 1.67}, "bader_charge_e": -0.3, "bader_charges_e": {"Al1": 2.18, "C2": 0.26, "N6": -1.15, "C7": 0.27, "C11": 0.26}, "work_function_eV": {"the_layer_alone": 4.58, "with_it": 3.5}, "wavenumbers_cm-1": "222i 74 79 99 105 149 204 230 255 281 290 306 311 411 414 508 517 594 766 797 840 951 966 975 1036 1084 1086 1219 1220 1222 1306 1393 1395 1423 1425 1429 1434 1437 1452 1454 1461 1591 2929 2932 2937 3009 3011 3014 3043 3044 3045", "to_the_nearest_spectators_Å": ["Al1–I(l) 2.69", "H3–I(l) 2.85", "H15–I(l) 2.95"], "structure_Å": "Al1 0.00 0.00 2.22; C2 2.01 1.04 4.07; H3 1.82 2.04 3.66; H4 2.40 1.13 5.10; H5 2.74 0.52 3.45; N6 0.73 0.27 4.11; C7 -0.26 1.01 4.94; H8 -0.46 1.99 4.48; H9 -1.19 0.44 4.99; H10 0.15 1.15 5.95; C11 1.00 -1.06 4.72; H12 1.75 -1.60 4.11; H13 1.40 -0.92 5.74; H14 0.08 -1.65 4.76; H15 -0.91 1.26 1.69; H16 1.30 1.36 1.40; H17 1.04 -1.17 1.63; Al(s) 0.56 -1.57 -0.13; Al(s) -1.06 1.02 -0.17; Al(s) 2.11 1.03 -0.10; I(l) -2.19 -1.45 2.80; I(l) 2.39 4.51 2.35; I(l) -1.36 4.09 2.37"}}, "notes": ["On the clean face's lowest proposed path DFT found no saddle, as it only falls towards the products, so there is no top to compare.", "In RPBE the reactant lies above the free molecule at this structure, so barriers and rates from that state mean little there."], "doubts": ["Some of these results are doubtful; see the notes after them."], "notes_on_the_results": {"doubts": ["In rev-vdW-DF2 2 of 5 starts of AlH3(N(CH3)3)* on the clean face didn't stay as they were. The lowest of those became AlH2(N(CH3)3)* + H*, 0.21 eV below the given state, which may be short-lived.", "On PET-MAD 14 of 112 starts of AlH3(N(CH3)3)* on the clean face broke up, so it may split as it lands. Its state is only the lowest that stayed whole."]}, "run_times": ["a search for a fragment's layers with the learned potential PET-MAD (76 atoms): 1,589 s on 16 vCPUs (AMD EPYC).", "anneals by molecular dynamics, and relaxations with a learned potential, and not DFT (70 atoms): 92 s on one shared H100.", "relaxations with a learned potential, and not DFT (70 atoms): 1 s on one shared H100.", "rev-vdW-DF2 relaxation of a slab in our DFT code, 5 runs (70 atoms): 42 to 53 s each on 16 vCPUs (AMD EPYC).", "rev-vdW-DF2 single point on a slab in our DFT code, with a search for lower electronic states, 4 runs (70 to 87 atoms): 15 to 348 s each on 16 vCPUs (AMD EPYC, Intel Xeon).", "a search for a fragment's poses with the learned potential PET-MAD (81 atoms): 1,122 s on 16 vCPUs (AMD EPYC).", "a search for a step's saddles with the learned potential PET-MAD, 2 runs (81 to 87 atoms): 568 to 819 s each on 16 vCPUs (AMD EPYC).", "a search for a fragment's poses among spectators with the learned potential PET-MAD (87 atoms): 1,260 s on 16 vCPUs (Intel Xeon).", "rev-vdW-DF2 search for a saddle and its ends in our DFT code, with the learned potential PET-MAD choosing the steps (87 atoms): 784 s on 16 vCPUs (Intel Xeon).", "r²SCAN+rVV10 single point on a slab in our DFT code, with a search for lower electronic states, 2 runs (70 to 87 atoms): 118 to 187 s each on 16 vCPUs (AMD EPYC, Intel Xeon).", "optB88-vdW single point on a slab in our DFT code, with a search for lower electronic states, 2 runs (70 to 87 atoms): 34 to 119 s each on 16 vCPUs (AMD EPYC, Intel Xeon).", "RPBE single point on a slab in our DFT code, with a search for lower electronic states, 2 runs (70 to 87 atoms): 30 to 67 s each on 16 vCPUs (Intel Xeon).", "rev-vdW-DF2 force constants of an adsorbate by finite differences in our DFT code, 3 runs (87 atoms): 395 to 795 s each on 16 vCPUs (AMD EPYC, Intel Xeon)."]}